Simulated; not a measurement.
{"formula": "CoVTe4", "space_group": "P2/m", "property": "plasma frequency and Fermi velocity", "method": {"name": "r²SCAN+rVV10", "program": "The DFT code and BoltzTraP2 26.3.1", "known_error": "In our tests on 28 metals, its plasma frequencies missed the measured ones by 13% in the median and were mostly too high, most of all in the magnets Fe and FeSn, at 1.7 and 2.6 times the measured."}, "notes": ["BoltzTraP2 interpolated the bands from 1426 irreducible k-points. The sums over the Fermi surface are at 300 K, without spin–orbit coupling. The plasma frequency is Drude's, unscreened. All electrons are taken to have one mean free path λ, which isn't calculated. Correlations that make electrons heavier are left out.", "These are the figures of the magnetic order that is given, and can change much with that order.", "The remaining notes are on the crystal's structure and ground state.", "r²SCAN+rVV10 can give a metal moments that are too large, or that the real one lacks, and can choose the wrong order."], "caution": "The crystal's structure or ground state is in some doubt; see the notes after the results.", "values": {"plasma_frequency_eV": 2.7, "rms_fermi_velocity_1e5_m_per_s": 3.24, "resistivity_times_mean_free_path_1e-16_ohm_m2": 24.5, "lowest_plasma_frequency_eV": 1.57, "highest_plasma_frequency_eV": 3.29, "resistivity_times_mean_free_path_along_best_axis_1e-16_ohm_m2": 17.5, "resistivity_times_mean_free_path_along_worst_axis_1e-16_ohm_m2": 63.7}, "structure": {"cell": {"a": 5.977, "b": 3.709, "c": 6.604, "beta": 91.36}, "sites": [["Co", "1a", 0, 0, 0], ["V", "1f", 0, 0.5, 0.5], ["Te", "2m", 0.2594, 0, 0.3225], ["Te", "2n", 0.2372, 0.5, 0.8518]], "relaxed_in": "r²SCAN+rVV10", "starting_structure": "a calculated one from the Alexandria database"}, "ground_state": {"method": "r²SCAN+rVV10", "program": "dft", "energy_above_hull_meV_per_atom": 114, "magnetic_order": "antiferromagnetic", "kind_of_order_is_decided_in_this_method": false}, "notes_on_the_results": {"notes": ["The plasma frequency is 3.29 eV along b, 2.94 normal to the ab plane and 1.57 along a, with a root mean square of 2.70. On their own k-mesh, these sums have 0.65 states per eV and atom at the Fermi level.", "The resistivity times λ is 17.5 × 10⁻¹⁶ Ω m² along b, 20.1 along c and 63.7 along a, with a harmonic mean of 24.5.", "The remaining notes are on the crystal's structure and ground state.", "The magnetic order is undecided, since the lowest states are too close to rank with confidence."]}, "run_times": {"this_property": ["r²SCAN+rVV10 single point with band energies, 9 runs (12 atoms, 288 k-points, spin-polarised): from 41 s (bands at 80 k-points) to 3.1 min (bands at 320 k-points) on 16 vCPUs, summing to 13 min.", "BoltzTraP2, band interpolation and Boltzmann transport, 4 runs (12 atoms, 14 bands): from 3 s (80 irreducible k-points) to 13 s (1,426 irreducible k-points) on 4 vCPUs (AMD EPYC), summing to 24 s.", "Together these used 3.4 vCPU-hours."]}}